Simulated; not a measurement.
{"formula": "Sr2LaInSe5", "space_group": "Cmc2_1", "property": "relaxed structure and formation energy", "method": {"name": "r²SCAN+rVV10", "program": "dft"}, "notes": ["A learned potential took the relaxation's first steps, and DFT finished it. No distortion of lower symmetry was looked for, except any that an order of spins or orbitals brings, so the crystal may be unstable against one.", "The hull is built from a list of measured and predicted phases of these elements, in the same method. Most of those were relaxed by a learned potential and then loosely by DFT, which in a few left the potential's cell as it was.", "A label such as Sr1 counts that element's sites, in the structure's order.", "The formation energy is relative to fcc Sr (ferromagnetic in r²SCAN+rVV10, unlike the real metal; the moments lower that metal by about 8 meV per Sr atom), double hcp La, fcc In and trigonal Se.", "Our list of phases has no other structure of this formula, so none was compared.", "The gap in r²SCAN+rVV10 is typically 20 to 30% too narrow, by our tests."], "values": {"formation_energy_eV_per_atom": -1.887, "energy_above_hull_meV_per_atom": 39, "cohesive_energy_eV_per_atom": 4.58, "band_gap_eV": 1.71, "gap_is_direct": true, "least_direct_gap_eV": 1.71, "density_g_per_cm3": 5.33, "volume_Å3_per_atom": 28.53, "magnetic_order": "none", "dimensions_of_bonding": 3, "is_polar": true, "nearest_neighbours_Å": {"In–Se": 2.52, "La–Se": 2.9, "Sr–Se": 3.17}, "neighbours": {"Sr1": "8 Se at 3.18 to 3.37 Å", "Sr2": "8 Se (6 at 3.17 to 3.22 and 2 at 3.61 to 3.64 Å)", "La": "6 Se at 2.90 to 3.14 Å [LaSe₆ octahedron, angles 83 to 98°]", "In": "5 Se (4 at 2.52 to 2.74 and 1 at 3.41 Å)", "Se1": "2 In at 2.61 Å (109° apart), 1 La at 3.14 Å and 2 Sr at 3.36 and 3.64 Å", "Se2": "2 La at 2.95 Å and 3 Sr (2 at 3.20 and 1 at 3.28 Å)", "Se3": "1 In at 2.74 Å, 2 La at 3.02 Å and 3 Sr (2 at 3.37 and 1 at 3.61 Å)", "Se4": "1 La at 2.90 Å, 4 Sr (2 at 3.18 and 2 at 3.22 Å) and 1 In at 3.41 Å", "Se5": "1 In at 2.52 Å and 4 Sr (2 at 3.17 and 2 at 3.26 Å)"}, "shortest_distances_of_other_pairs_Å": {"La–In": 3.88}, "lowest_mixture_of_other_formulas": [{"formula": "SrIn2Se4", "space_group": "Fddd", "share_of_atoms": 0.389, "formation_energy_eV_per_atom": -1.206, "structure_is_from": "the Materials Project"}, {"formula": "SrLa2Se4", "space_group": "I-42d", "share_of_atoms": 0.389, "formation_energy_eV_per_atom": -2.382, "structure_is_from": "the Materials Project"}, {"formula": "SrSe", "space_group": "Fm-3m", "share_of_atoms": 0.222, "formation_energy_eV_per_atom": -2.388, "structure_is_from": "the Materials Project"}], "energy_above_that_mixture_meV_per_atom": 39}, "structure": {"cell": {"a": 4.26, "b": 18.636, "c": 12.938}, "sites": [["Sr", "4a", 0, 0.1127, 0], ["Sr", "4a", 0, 0.1277, 0.3663], ["La", "4a", 0, 0.2123, 0.664], ["In", "4a", 0, 0.4541, 0.2388], ["Se", "4a", 0, 0.0463, 0.6223], ["Se", "4a", 0, 0.2888, 0.0062], ["Se", "4a", 0, 0.3193, 0.3234], ["Se", "4a", 0, 0.3677, 0.6802], ["Se", "4a", 0, 0.4933, 0.9181]], "relaxed_in": "r²SCAN+rVV10", "before_relaxation": {"source": "a calculated one from the Alexandria database", "space_group": "Cmc2_1", "cell": {"a": 4.293, "b": 18.948, "c": 13.038}, "sites": [["Sr", "4a", 0, 0.1137, 0], ["Sr", "4a", 0, 0.1265, 0.3646], ["La", "4a", 0, 0.212, 0.6622], ["In", "4a", 0, 0.4509, 0.2378], ["Se", "4a", 0, 0.0471, 0.6195], ["Se", "4a", 0, 0.2897, 0.0056], ["Se", "4a", 0, 0.3181, 0.322], ["Se", "4a", 0, 0.3655, 0.6786], ["Se", "4a", 0, 0.4942, 0.9162]]}}, "notes_on_the_results": {"notes": ["Through its 8 Se, Sr1 shares faces with 3 Sr, edges with 3 Sr, 3 La and 4 In, and corners with 4 Sr and 3 La. Through its 8 Se, Sr2 shares faces with 3 Sr and 1 La, edges with 3 Sr, 2 La and 2 In, and corners with 4 Sr, 2 La and 3 In. Through its 6 Se, La shares a face with 1 Sr, edges with 5 Sr, 2 La and 2 In, and corners with 5 Sr and 1 In. Through its 5 Se, In shares edges with 6 Sr and 2 La, and corners with 3 Sr, 1 La and 2 In (In–Se–In 109°).", "No moments survive from a start with parallel spins.", "The band gap is direct, at Γ."], "on_the_method": {"known_error": "On compounds with a large volume per atom in our tests, it missed measured formation enthalpies by 0.06 eV per atom and volumes by 1.7% on average. Its competing phases and elements may have used any of our builds. Put on one zero, their energies agreed within 0.13 meV per atom in nine of ten, but about one magnetic run in fifty ended in another state."}}, "run_times": {"relaxation_and_ground_state": ["The learned potential PET-MAD, first guess at the structure, which DFT may not use (18 atoms): 11 s on 4 vCPUs (AMD EPYC).", "r²SCAN+rVV10 single point (18 atoms, 20 k-points, spin-polarised): 34 s on 4 vCPUs (AMD EPYC).", "r²SCAN+rVV10 single point (18 atoms, 80 k-points): 13 s on 16 vCPUs (AMD EPYC).", "r²SCAN+rVV10 relaxation (18 atoms, 20 k-points, 9 steps): 25 s on 16 vCPUs (AMD EPYC).", "r²SCAN+rVV10 single point with band energies, 2 runs (18 atoms, 20 k-points): 14 s (bands at 17 k-points) and 24 s (bands at 48 k-points) on 16 vCPUs (AMD EPYC).", "r²SCAN+rVV10 single point with band energies, 4 runs (18 atoms, 20 k-points): from 23 s (bands at 5 k-points) to 31 s (bands at 10 k-points) on 4 vCPUs (AMD EPYC), summing to 1.8 min.", "Together these used 31 vCPU-minutes."]}}